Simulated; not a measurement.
{"step": "CH3CH(CH3)CH3* → CH3CH(CH2)CH3* + H*", "abbreviations": {"CH3CH(CH2)CH3": "isobutyl, C4H9"}, "face": "Al₃Ta(110)", "about": "Part of a network of reactions for the thermal atomic layer deposition of Al3Ta on itself. The slab was cut from the crystal at rev-vdW-DF2's lattice (a = 3.846, c = 8.550 Å), and is 8.1 Å thick, with its lowest 57% of atoms held and Al outermost. In rev-vdW-DF2 it had the lowest surface energy of 23 endings of 9 low-index faces that aren't polar, each in its smallest cell, at chemical potentials midway between those of the film's equilibria with its two neighbouring solids. In rev-vdW-DF2's tests of this slab with Cl, CO and an adatom, a finer k-mesh than the energies' moved an energy of adsorption by up to 0.01 eV (0.7%), a wider cell (where the site was the same) by 0.01 eV (0.6%), and more held layers by 0.04 eV (2.3%), where the percentages are of those energies' mean size.", "method": "Plane-wave PAW DFT in our DFT code. rev-vdW-DF2 made the structures and vibrations, from starts that learned potentials proposed, and r²SCAN+rVV10, optB88-vdW and RPBE are single points on those structures. optB88-vdW is close kin to rev-vdW-DF2, so their agreement shows little, and RPBE has no dispersion, so it binds large fragments too weakly. A star marks what is adsorbed. Each fragment is alone in its cell on a clean face, where a film that grows is crowded and rough. Energies are electronic, with no zero-point energy unless they say so. The slab is Al66Ta18, with its lowest 48 atoms held, in a cell of 1.40 nm² by 27.5 Å, with a dipole correction. Its k-mesh is 2×2 shifted for structures and 3×3 for energies, which are extrapolated from a Gaussian smearing of 0.2 eV. Each energy had a search for lower electronic states. rev-vdW-DF2's also tested for a magnet, and the other methods have spin only where it found one. Wavenumbers are with the slab held still, so by the reduced mass the stretch of a bond to one of its atoms is too low, by up to about half where that atom is much the lighter. Reactants and products are each at their lowest found, and apart, from runs that aren't among those timed here. Free molecules and solids were relaxed in rev-vdW-DF2 too, in cells and meshes of their own, and each method has one cutoff for them and the slab. Atoms count as bonded within 1.22 times the sum of their covalent radii plus 0.1 Å, and hollows of different stacking aren't told apart.", "search": "The learned potential PET-MAD began 18 scans and 40 guesses with the bonds half made, and refined the lowest, which it also tried at 24 other places. Another learned potential climbed from 32 copies of the lowest tops. DFT tried 3 of the lowest paths, and a lower one may exist. Moves between sites and conformers are taken to be faster than the step. One calculator jumped between all these structures, which is the likely cause of any warning on its trajectory's energy.", "known_errors": ["Against 15 barriers of small molecules on Ru, Rh, Ir and NiAl, derived from measurements (three are those of functionals that match molecular beams, one of them RPBE), the mean absolute error was 0.41 eV (46% of the mean size) in rev-vdW-DF2, 0.50 (55%) in r²SCAN+rVV10, 0.35 (39%) in optB88-vdW and 0.16 (18%) in RPBE. On average rev-vdW-DF2 put the 7 from the gas 0.56 eV (77%) too low, the 5 splittings on the surface 0.29 eV (31%) too low and the 3 recombinations 0.28 eV (22%) too high. In rev-vdW-DF2, 29 differences between them of over 0.2 eV (0.87 on average) were 58% off, and 86% had the right sign. So rev-vdW-DF2 missed our pass mark (0.2 eV and 25%, with differences under 50% off and 85% right in sign). RPBE met it. Trends between faces are barely tested. No measured case had a halogen, a precursor or a large ligand, or was on Mo or a silicide.", "A random 162 steps were searched again on PET-MAD alone, about three times as hard and from another seed. In rev-vdW-DF2 its top was over 0.1 eV lower (about 14% of a typical barrier) in 24, and that much higher in 11. Only 10 of the lower ones were converged saddles that lead to the products, and those were at most 0.5 eV lower.", "As a test of the program alone, VASP made r²SCAN+rVV10 single points on the same structures for 1099 steps of smaller fragments without spin. Its barriers differed from our DFT code's by a mean 0.004 eV (0.6% of their mean size), and by at most 0.03."], "outcome": "The top is a saddle that was converged on DFT's forces, with a negative curvature along its mode. DFT relaxations from its two sides gave the structures before and after it. Those could stop at 0.05 eV/Å, so either may be a shelf and no true minimum.", "top_above_the_reactants_eV": {"rev-vdW-DF2": 1.66, "r²SCAN+rVV10": 1.74, "optB88-vdW": 1.71, "RPBE": 1.82, "range": "0.16 eV, 9% of their mean size (0.08 eV without RPBE)"}, "top_above_the_free_molecule_eV": {"rev-vdW-DF2": 1.31, "r²SCAN+rVV10": 1.39, "optB88-vdW": 1.27, "RPBE": 1.98, "range": "0.71 eV, 48% of their mean size (0.12 eV without RPBE)", "signs": "agree"}, "reaction_energy_eV": {"rev-vdW-DF2": 0.6, "r²SCAN+rVV10": 0.68, "optB88-vdW": 0.57, "RPBE": 0.73, "range": "0.16 eV, 25% of their mean size (0.11 eV without RPBE)", "signs": "agree"}, "rates": {"about": "By transition-state theory, at kT/h over the highest in free energy of the top and the two sides, with no tunnelling, diffusion or count of equivalent paths. Where two fragments meet, a constant is per site, and is to be multiplied by both coverages. The adsorbate's atoms vibrate harmonically on a rigid slab, with imaginary modes and those under 50 cm⁻¹ raised to that, which understates the entropy of what is loosely bound.", "°C": [200, 300, 400], "forward": {"rev-vdW-DF2_zero_point_change_to_the_top_eV": -0.18, "rev-vdW-DF2_prefactor_over_the_top_at_300_°C_per_s": "7.1e+11", "log10_rate_constant_per_s": {"rev-vdW-DF2": [-4.0, -1.2, 0.8], "r²SCAN+rVV10": [-4.7, -1.8, 0.3], "optB88-vdW": [-4.4, -1.5, 0.5], "RPBE": [-5.6, -2.5, -0.3], "range": [1.6, 1.3, 1.1], "range_without_RPBE": [0.7, 0.6, 0.5]}}, "backward": {"rev-vdW-DF2_zero_point_change_to_the_top_eV": -0.02, "rev-vdW-DF2_prefactor_over_the_top_at_300_°C_per_s": "8.1e+12", "log10_rate_constant_per_s": {"rev-vdW-DF2": [1.8, 3.7, 5.1], "r²SCAN+rVV10": [1.8, 3.8, 5.2], "optB88-vdW": [1.0, 3.1, 4.6], "RPBE": [1.5, 3.5, 5.0], "range": [0.8, 0.7, 0.6], "range_without_RPBE": [0.8, 0.7, 0.6]}}, "from_the_gas": {"about": "Of an ideal gas that is trapped at every collision, and then either leaves or takes this step, on 15 sites a nm².", "collisions_per_site_and_s_at_10_Pa": [11000.0, 9600.0, 8900.0], "log10_chance_per_collision": {"rev-vdW-DF2": [-15.9, -13.5, -11.9], "r²SCAN+rVV10": [-16.7, -14.3, -12.5], "optB88-vdW": [-15.5, -13.2, -11.6], "RPBE": [-23.1, -19.5, -16.9], "range": [7.6, 6.3, 5.3], "range_without_RPBE": [1.2, 1.1, 0.9]}}}, "in_rev-vdW-DF2": {"apart": {"CH3CH(CH3)CH3*": "no bond to the slab", "CH3CH(CH2)CH3*": "C to 1 Al", "H*": "H to 2 Al"}, "along_the_path": {"before": {"eV_against_the_top_on_the_structures_mesh": -1.63, "parting_C11–H13_Å": 1.1, "bonded": "no bond to the slab"}, "top": {"eV_against_the_top_on_the_structures_mesh": 0.0, "parting_C11–H13_Å": 1.67, "bonded": "C to 1 Al; H to 2 Al"}, "after": {"eV_against_the_top_on_the_structures_mesh": -0.91, "parting_C11–H13_Å": 2.79, "bonded": "C to 1 Al; H to 2 Al"}}, "at_the_top": {"bonds_to_the_slab_Å": {"C11–Al(s)": [2.24], "H13–Al(s)": [1.73, 1.97]}, "own_bonds_Å": {"C1–C5": 1.53, "C5–C7": 1.54, "C5–C11": 1.52}, "bader_charge_e": -0.98, "bader_charges_e": {"C1": 0.01, "C5": 0.08, "C7": 0.02, "C11": -0.4}, "work_function_eV": {"clean": 4.01, "with_it": 3.93}, "largest_move_of_a_slab_atom_Å": 0.18, "wavenumbers_cm-1": "1195i 29 33 64 115 149 215 236 277 371 387 452 567 712 805 896 927 936 957 1028 1108 1148 1167 1292 1314 1342 1351 1366 1426 1432 1446 1448 1450 2874 2889 2912 2927 2950 2968 2990 2994 3000", "structure_Å": "C1 0.00 0.00 3.19; H2 -0.75 -0.47 3.85; H3 -0.48 0.19 2.22; H4 0.27 0.97 3.63; C5 1.23 -0.89 3.04; H6 1.95 -0.37 2.37; C7 1.93 -1.10 4.39; H8 1.27 -1.62 5.10; H9 2.85 -1.70 4.28; H10 2.21 -0.13 4.84; C11 0.87 -2.23 2.41; H12 0.06 -2.74 2.97; H13 -0.38 -2.00 1.33; H14 1.72 -2.94 2.40; Al(s) 0.90 -2.18 0.17; Al(s) -1.84 -2.18 0.03"}}, "notes": ["In RPBE the reactant lies above the free molecule at this structure, so that method's rates here mean little.", "No barrier was sought between the gas and its adsorbed state."], "run_times": ["a search for a fragment's poses with the learned potential PET-MAD (98 atoms): 698 s on 16 vCPUs (Intel Xeon).", "a search for a step's saddles with the learned potential PET-MAD (98 atoms): 1,058 s on 16 vCPUs (AMD EPYC).", "rev-vdW-DF2 search for a saddle and its ends in our DFT code, with the learned potential PET-MAD choosing the steps (98 atoms): 1,203 s on 16 vCPUs (AMD EPYC).", "rev-vdW-DF2 relaxation of a slab in our DFT code (84 atoms): 35 s on 16 vCPUs (AMD EPYC).", "rev-vdW-DF2 single point on a slab in our DFT code, with a search for lower electronic states, 3 runs (84 to 98 atoms): 17 to 285 s each on 16 vCPUs (AMD EPYC).", "r²SCAN+rVV10 single point on a slab in our DFT code, with a search for lower electronic states, 2 runs (84 to 98 atoms): 101 to 300 s each on 16 vCPUs (AMD EPYC, Intel Xeon).", "optB88-vdW single point on a slab in our DFT code, with a search for lower electronic states, 2 runs (84 to 98 atoms): 38 to 51 s each on 16 vCPUs (AMD EPYC).", "RPBE single point on a slab in our DFT code, with a search for lower electronic states, 2 runs (84 to 98 atoms): 40 to 43 s each on 16 vCPUs (AMD EPYC).", "searches for saddles and their ends with a learned potential, and not DFT (98 atoms): 30 s on one shared H100.", "rev-vdW-DF2 force constants of an adsorbate by finite differences in our DFT code, 3 runs (98 atoms): 387 to 839 s each on 16 vCPUs (AMD EPYC, Intel Xeon)."]}